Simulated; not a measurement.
{"formula": "Zn4BeS5", "space_group": "I-4m2", "property": "refractive index and optical absorption", "method": {"name": "r²SCAN by independent particles, moved to HSE06's gap, without excitons, local fields, phonons or spin–orbit coupling", "program": "dft", "known_error": "In our tests on 54 crystals with direct gaps over 1.2 eV, it missed the refractive index measured below the gap by 3% on average, while Abbe numbers were about a quarter too high, and absorption near the edge was often only half the measured."}, "notes": ["The onsets share the error of HSE06's gap. In our tests on 150 semiconductors to which it gave 1 to 4 eV, HSE06 missed the measured gap by 0.3 eV on average, and was up to about 1 eV too narrow in ionic ones.", "The remaining notes are on the crystal's structure and ground state.", "The gap in r²SCAN is typically 20 to 30% too narrow, by our tests."], "structure": {"cell": {"a": 3.726, "c": 26.626}, "sites": [["Zn", "4e", 0, 0, 0.1981], ["Zn", "4e", 0, 0, 0.4057], ["Be", "2a", 0, 0, 0], ["S", "2c", 0, 0.5, 0.25], ["S", "4f", 0, 0.5, 0.042], ["S", "4f", 0, 0.5, 0.6462]], "relaxed_in": "r²SCAN", "starting_structure": "a calculated one, made by putting other elements into a structure from the Materials Project or the Crystallography Open Database and relaxing it with the learned potential PET-OMat"}, "values": {"refractive_index_at_long_wavelengths": 2.27, "electronic_permittivity": 5.17, "refractive_index_at_589_nm": 2.35, "refractive_index_at_589_nm_by_polarisation": {"across c": 2.35, "along c": 2.36}, "birefringence_at_long_wavelengths": 0.015, "birefringence_at_589_nm": 0.016, "abbe_number": 23, "onset_of_direct_absorption_at_1_per_μm_eV": 3.8, "onset_above_band_gap_eV": 0.04, "onset_of_direct_absorption_at_10_per_μm_eV": 4.67, "direct_absorption_at_589_nm_per_μm": 0, "efficiency_of_an_ideal_solar_cell_0.5_μm_thick_by_direct_absorption_percent": 0.3}, "ground_state": {"method": "r²SCAN", "program": "dft", "energy_above_hull_meV_per_atom": 22, "magnetic_order": "none"}, "notes_on_the_results": {"notes": ["Every transition is moved up by 0.66 eV, which makes the least direct gap 3.76 eV, as in HSE06. That is also its band gap.", "The transition across r²SCAN's least direct gap, at Γ, is allowed: its Kane energy 2|p|²/m is 7.3 eV, as a mean over polarisations (11 across c and 0.00 along c). That is summed over the 2 transitions within about 0.03 eV of the lowest.", "Some polarisation reaches 1 per μm at 3.78 eV, and at 3.95 eV all of them do, a spread of 0.17 eV. By axis, it is first reached at 3.78 eV across c and 3.95 eV along c.", "Up to 11 eV, the mean ε₂, smoothed, has peaks of 16 at 7.1 eV and 9.9 at 8.5 eV."]}, "run_times": {"this_property": ["HSE06 single point with band energies (10 atoms, 25 k-points, bands at 3 k-points): 22 s on 16 vCPUs (AMD EPYC).", "r²SCAN single point with independent-particle optics, 2 runs (10 atoms, 128 k-points): 7 s (1 k-point for the optics, 19 empty bands) and 73 s (37 empty bands) on 4 vCPUs (AMD EPYC).", "Together these used 11 vCPU-minutes."]}}